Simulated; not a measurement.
{"formula": "Mg5RhPt4", "space_group": "P4/mmm", "property": "optical response and colour of a metal", "method": {"name": "r²SCAN", "program": "dft", "known_error": "In our tests on 21 metals, its reflectance near 633 nm missed the measured one by 4 percentage points in the median, but by 19 to 28 in copper, TiN and AuAl₂, and in an earlier test by 38 in VN."}, "notes": ["The spectrum is that of independent particles, without local fields or spin–orbit coupling. The free electrons' damping isn't calculated, but taken as 0.1 eV. The transitions between bands are smeared by 0.1 eV, and their lifetimes, which would smooth peaks and dips, are left out.", "A reflectance is a flat surface's at normal incidence, and the colour is that of its mirror reflection in daylight. They and ε are means over polarisations. The film is free-standing and has that mean ε, and the sunlight is AM1.5G. The sphere is far smaller than the wavelength, and a value for a range is a mean over photon energy.", "The lowest plasmon is taken as the first energy at which ε₁ rises through zero with an ε₂ under 2, or under 5 if that zero is sharp. The strongest peak of energy loss can lie far higher. Over 8 eV ε₁ often grazes zero, so the plasmon can be many eV wide, and another zero could have counted. Its energy hasn't been tested against measurement."], "values": {"unscreened_plasma_energy_of_free_electrons_eV": 5.13, "least_unscreened_plasma_energy_over_polarisations_eV": 4.67, "polarisation_of_plasmon_and_onset": "across c", "lowest_plasmon_eV": 15.69, "interband_onset_eV": null, "reflectance_percent": {"450 nm": 60, "550 nm": 67, "633 nm": 71, "650 nm": 71}, "permittivity_at_633_nm": {"ε1": -14, "ε2": 16}, "interband_ε2": {"0.5 eV": 97, "0.75 eV": 57, "1 eV": 36, "1.25 eV": 28, "1.5 eV": 23, "2 eV": 15, "3 eV": 8.3, "5 eV": 5.0}, "plasmonic_quality_−ε1/ε2_at_633_nm": 0.88, "colour_CIELAB": {"L*": 86, "a*": 1, "b*": 6, "C*": 6}, "sunlight_absorbed_by_an_opaque_piece_percent": 28, "daylight_through_a_10_nm_film_percent": 30, "width_of_hyperbolic_range_eV": 0.0, "absorption_of_a_small_sphere_in_water_um2_per_um3": {"400 to 700 nm": 21, "700 to 1350 nm": 3.6}, "mean_interband_ε2_from_800_to_2500_nm": 44}, "structure": {"cell": {"a": 3.156, "c": 15.314}, "sites": [["Mg", "1a", 0, 0, 0], ["Mg", "2g", 0, 0, 0.2016], ["Mg", "2g", 0, 0, 0.4039], ["Rh", "1d", 0.5, 0.5, 0.5], ["Pt", "2h", 0.5, 0.5, 0.1005], ["Pt", "2h", 0.5, 0.5, 0.3017]], "relaxed_in": "r²SCAN", "starting_structure": "a calculated one from the Alexandria database"}, "ground_state": {"method": "r²SCAN", "program": "dft", "energy_above_hull_meV_per_atom": 25, "magnetic_order": "none"}, "notes_on_the_results": {"notes": ["The free electrons' plasma energy is 5.13 eV (5.4 across c and 4.7 along c). The plasmon is given for light polarised across c, where the crystal conducts best. That polarisation's ε₁ first rises through zero at 6.82 eV, but with an ε₂ of 2.5 that is too damped to count as a plasmon. With such a loss a zero counts only if its width is under a fifth of its energy, and this one's width is 3.40 eV. The lowest zero that is sharp, or has little loss, is the plasmon at 15.69 eV.", "For light polarised across c, the ε₂ of the transitions between bands is already over 1 at 0.3 eV, the lowest energy that is looked at, so no onset is given. A clear window, in which it stays under 1 just above the plasmon, is looked for only where the plasmon lies under 5 eV.", "The absorption of a small sphere of it in water has no strong, clear peak between 0.5 and 5 eV, but rises to 88 μm² per μm³ by 5 eV. The sphere's plasmon needs ε₁ near −3.5 and a small ε₂."]}, "run_times": {"this_property": ["r²SCAN single point with independent-particle optics (10 atoms, 392 k-points, 145 bands, k·p interpolation between the k-points): 96 s on 4 vCPUs (AMD EPYC)."]}}